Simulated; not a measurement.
{"formula": "ZnSnP2", "space_group": "I-42d", "property": "relaxed structure and ground state", "method": {"name": "r²SCAN", "program": "dft", "spin_orbit_shift_from": {"band gap": "r²SCAN+SOC", "formation energy": "r²SCAN+SOC"}, "in_general": "The crystal is relaxed with density functional theory in a plane-wave PAW code, using r²SCAN, a meta-GGA functional, with spin. DFT starts from a learned potential's guess (PET-MAD or PET-OMat) where that lies near the starting structure, and from the starting structure too where the guess goes far. A few collinear magnetic orders are tried wherever a moment survives, and the relaxation keeps the starting symmetry unless such an order lowers it. All this is at 0 K, for perfectly ordered crystals, without zero-point energy, spin–orbit coupling, a Hubbard U or long-range dispersion forces."}, "values": {"volume_Å3_per_atom": 22.6, "density_g_per_cm3": 4.52, "formation_energy_eV_per_atom": -0.275, "cohesive_energy_eV_per_atom": 3.15, "band_gap_eV": 1.25, "least_direct_gap_eV": 1.25, "formation_energy_with_spin_orbit_eV_per_atom": -0.273, "band_gap_with_spin_orbit_eV": 1.23, "magnetic_order": "none"}, "structure": {"cell": {"a": 5.651, "c": 11.324}, "sites": [["Zn", "4a", 0, 0, 0], ["Sn", "4b", 0, 0, 0.5], ["P", "8d", 0.2283, 0.25, 0.125]], "relaxed_in": "r²SCAN", "starting_structure": "a calculated one from the Materials Project", "before_relaxation": {"space_group": "I-42d", "cell": {"a": 5.648, "c": 11.324}, "sites": [["Zn", "4a", 0, 0, 0], ["Sn", "4b", 0, 0, 0.5], ["P", "8d", 0.2286, 0.25, 0.125]]}}, "notes_on_the_results": {"notes": ["Relaxed ZnSnP₂: space group I-42d, 8 atoms in the primitive cell, 22.60 Å³ per atom, 4.52 g/cm³", "Neighbours: Zn has 4 P at 2.38 Å [ZnP₄ tetrahedron]. Sn has 4 P at 2.52 Å [SnP₄ tetrahedron]. P has 2 Zn at 2.38 Å and 2 Sn at 2.52 Å. The shortest Zn–Sn distance is 4.00 Å, Zn–Zn 4.00 Å and Sn–Sn 4.00 Å.", "Formation energy: −0.275 eV per atom, from hcp Zn (space group P6_3/mmc), grey Sn (space group Fd-3m) and black P (space group Cmce; measured enthalpies usually start from red P or else from white P, which lies higher).", "Magnetism: no moments survive from a start with parallel spins.", "Band gap (r²SCAN): 1.25 eV, direct, at Γ.", "Band gap in r²SCAN, with spin–orbit coupling: 1.23 eV, against 1.25 eV without it. With it the gap is direct, or nearly so.", "In r²SCAN the coupling raises the formation energy by 0.002 eV per atom, to −0.273."]}, "run_times": {"this_calculation": ["r²SCAN single point, 3 runs (8 atoms): from 3 s (32 k-points) to 30 s (75 k-points, spin-polarised) on 4 vCPUs, summing to 45 s.", "r²SCAN relaxation (8 atoms, 75 k-points, 4 steps): 18 s on 4 vCPUs (Intel Xeon).", "r²SCAN single point with band energies, 2 runs (8 atoms, 75 k-points): 9 s (bands at 16 k-points) and 22 s (bands at 38 k-points) on 4 vCPUs (Intel Xeon).", "r²SCAN+SOC single point with band energies (8 atoms, 32 k-points, bands at 9 k-points): 51 s on 4 vCPUs (AMD EPYC 7R43).", "Together these used 9.7 vCPU-minutes."]}}